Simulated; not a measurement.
{"series": "dissociative adsorption, as the face changes (reaction: SiH₃Cl(g) → SiH₃* + Cl*; crystal: 4H-SiC; cover of the other sites: H; site: an atom of a step's edge and a top atom bonded to it)", "what_changes": "the face", "about": "These values are gathered from the members' own records, and the series may have further members that aren't given here. A pair of members is compared in the methods that have both. The methods disagree on it if two put it in opposite orders, each by more than any stated margin, and it's otherwise too close to tell if one is within that margin. Signs are counted likewise. A percentage is null where the mean size is within the margin. Agreement between methods doesn't show that they're right.", "quantities": [{"quantity": "the adsorption energy, in eV", "methods_and_checks": ["Plane-wave PAW DFT on slabs in the DFT code, with no zero-point terms. A learned potential proposed the structures, r²SCAN+rVV10 converged them, and any other method is a single point on those. This sort of step missed our check against measurements. Against 3 measured activation energies of hydrides' and HCl's sticking on Si(001) and Ge(001), with zero-point terms added and the lowest of our mechanisms for each, r²SCAN+rVV10 was off by 0.33 eV on average (98% of their mean size), and too low in each. On the same structures the error was 0.26 eV (77%) in HSE06-D3(BJ), 0.21 eV (62%) in rev-vdW-DF2, 0.19 eV (57%) in RPBE. An apparent activation energy of sticking is only a rough measure of the saddle's energy from the gas. RPBE has no dispersion term, so can put a state that dispersion binds, as it does a large adsorbed molecule, far too high. The methods' agreement is therefore also counted without it."], "members": [{"member": "(000-1) with bilayer steps, at an atom of a step's edge and a top atom bonded to it (bare Si and bare C)", "r²SCAN+rVV10": -0.39, "HSE06-D3(BJ)": -0.53, "rev-vdW-DF2": -0.36, "RPBE": 0.22, "ωB97M-V": -0.43}, {"member": "(0001) with bilayer steps, at an atom of a step's edge and a top atom bonded to it (bare C and bare Si)", "r²SCAN+rVV10": -0.73, "HSE06-D3(BJ)": -0.9, "rev-vdW-DF2": -0.68, "RPBE": 0.02, "ωB97M-V": -0.85}], "agreement": {"margin": 0.03, "all methods but RPBE": {"on_each_member's_sign": {"agree": 2, "disagree": 0}, "on_each_pair's_order": {"agree": 1, "disagree": 0}}, "all methods": {"on_each_member's_sign": {"agree": 0, "disagree": 1, "too_close_to_tell": 1}, "on_each_pair's_order": {"agree": 1, "disagree": 0}}, "HSE06-D3(BJ) against r²SCAN+rVV10": {"on_each_member's_sign": {"agree": 2, "disagree": 0}, "on_each_pair's_order": {"agree": 1, "disagree": 0}, "mean_difference": -0.155, "mean_absolute_difference_as_percent_of_the_mean_size": 27.7, "mean_absolute_difference_in_changes_between_members_as_percent_of_their_mean_size": 8.8}, "rev-vdW-DF2 against r²SCAN+rVV10": {"on_each_member's_sign": {"agree": 2, "disagree": 0}, "on_each_pair's_order": {"agree": 1, "disagree": 0}, "mean_difference": 0.04, "mean_absolute_difference_as_percent_of_the_mean_size": 7.1, "mean_absolute_difference_in_changes_between_members_as_percent_of_their_mean_size": 5.9}, "ωB97M-V against r²SCAN+rVV10": {"on_each_member's_sign": {"agree": 2, "disagree": 0}, "on_each_pair's_order": {"agree": 1, "disagree": 0}, "mean_difference": -0.08, "mean_absolute_difference_as_percent_of_the_mean_size": 14.3, "mean_absolute_difference_in_changes_between_members_as_percent_of_their_mean_size": 23.5}, "RPBE against r²SCAN+rVV10": {"on_each_member's_sign": {"agree": 0, "disagree": 1, "too_close_to_tell": 1}, "on_each_pair's_order": {"agree": 1, "disagree": 0}, "mean_difference": 0.68, "mean_absolute_difference_as_percent_of_the_mean_size": 121.4, "mean_absolute_difference_in_changes_between_members_as_percent_of_their_mean_size": 41.2}}}, {"quantity": "the reaction energy, in eV", "methods_and_checks": ["Plane-wave PAW DFT on slabs in the DFT code, with no zero-point terms. A learned potential proposed the structures, r²SCAN+rVV10 converged them, and any other method is a single point on those. This sort of step missed our check against measurements. Against 3 measured activation energies of hydrides' and HCl's sticking on Si(001) and Ge(001), with zero-point terms added and the lowest of our mechanisms for each, r²SCAN+rVV10 was off by 0.33 eV on average (98% of their mean size), and too low in each. On the same structures the error was 0.26 eV (77%) in HSE06-D3(BJ), 0.21 eV (62%) in rev-vdW-DF2, 0.19 eV (57%) in RPBE. An apparent activation energy of sticking is only a rough measure of the saddle's energy from the gas. RPBE has no dispersion term, so can put a state that dispersion binds, as it does a large adsorbed molecule, far too high. The methods' agreement is therefore also counted without it."], "members": [{"member": "(000-1) with bilayer steps, at an atom of a step's edge and a top atom bonded to it (bare Si and bare C)", "r²SCAN+rVV10": -3.33, "HSE06-D3(BJ)": -3.57, "rev-vdW-DF2": -3.15, "RPBE": -2.23, "ωB97M-V": -3.52}, {"member": "(0001) with bilayer steps, at an atom of a step's edge and a top atom bonded to it (bare C and bare Si)", "r²SCAN+rVV10": -2.81, "HSE06-D3(BJ)": -3.08, "rev-vdW-DF2": -2.64, "RPBE": -1.71, "ωB97M-V": -2.99}], "agreement": {"margin": 0.03, "all methods but RPBE": {"on_each_member's_sign": {"agree": 2, "disagree": 0}, "on_each_pair's_order": {"agree": 1, "disagree": 0}}, "all methods": {"on_each_member's_sign": {"agree": 2, "disagree": 0}, "on_each_pair's_order": {"agree": 1, "disagree": 0}}, "HSE06-D3(BJ) against r²SCAN+rVV10": {"on_each_member's_sign": {"agree": 2, "disagree": 0}, "on_each_pair's_order": {"agree": 1, "disagree": 0}, "mean_difference": -0.255, "mean_absolute_difference_as_percent_of_the_mean_size": 8.3, "mean_absolute_difference_in_changes_between_members_as_percent_of_their_mean_size": 5.8}, "rev-vdW-DF2 against r²SCAN+rVV10": {"on_each_member's_sign": {"agree": 2, "disagree": 0}, "on_each_pair's_order": {"agree": 1, "disagree": 0}, "mean_difference": 0.175, "mean_absolute_difference_as_percent_of_the_mean_size": 5.7, "mean_absolute_difference_in_changes_between_members_as_percent_of_their_mean_size": 1.9}, "ωB97M-V against r²SCAN+rVV10": {"on_each_member's_sign": {"agree": 2, "disagree": 0}, "on_each_pair's_order": {"agree": 1, "disagree": 0}, "mean_difference": -0.185, "mean_absolute_difference_as_percent_of_the_mean_size": 6.0, "mean_absolute_difference_in_changes_between_members_as_percent_of_their_mean_size": 1.9}, "RPBE against r²SCAN+rVV10": {"on_each_member's_sign": {"agree": 2, "disagree": 0}, "on_each_pair's_order": {"agree": 1, "disagree": 0}, "mean_difference": 1.1, "mean_absolute_difference_as_percent_of_the_mean_size": 35.8, "mean_absolute_difference_in_changes_between_members_as_percent_of_their_mean_size": 0.0}}}]}